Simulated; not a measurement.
{"series": "Knocking Si off bare Si₀.₅Ge₀.₅(100), with buckled dimers (p(2×2)), from atom 52", "what_changes": "the kick's angle from the normal, at one azimuth", "about": "These values are gathered from the members' own records, and the series may have further members that aren't given here. A pair of members is compared in the methods that have both. The methods disagree on it if two put it in opposite orders, each by more than any stated margin, and it's otherwise too close to tell if one is within that margin. Signs are counted likewise. A percentage is null where the mean size is within the margin. Agreement between methods doesn't show that they're right.", "quantities": [{"quantity": "the least kick that takes it off, in eV", "methods_and_checks": ["Molecular dynamics in r²SCAN in VASP, on few k-points, with each threshold found to within 3%. Where surfaces are compared, each has one site, chosen for its few bonds to the host, and beside a foreign atom if any is. It needn't be the easiest site. A group's atoms all get the same velocity, and the threshold for a recoil of just one of them could be quite different. A sample was searched again in other functionals. Three thresholds in r²SCAN were checked against electron-beam damage. A threshold's largest part is the energy to free an atom, which was checked by 24 elements' cohesive energies, without zero-point or spin–orbit terms. In r²SCAN those are a mean of 0.36 eV (6%) off, and the differences between elements 0.51 eV (25%), of which 94% have the right sign. The three thresholds meet the marks that were set beforehand, and those differences miss theirs, of 20%. Neither check has a surface of this sort, so it's unchecked."], "members": [{"member": "0°", "r²SCAN": 6.22}, {"member": "25°", "note": "After a weaker kick it comes back while moving fast sideways, and might then bounce off.", "r²SCAN": 6.64}, {"member": "50°", "note": "It probably has to squeeze past another atom. After a weaker kick it comes back while moving fast sideways, and might then bounce off.", "r²SCAN": 6.93}]}, {"quantity": "the frozen removal energy, in eV", "methods_and_checks": ["In VASP, on few k-points. The energy to take the kicked atoms far away with every atom frozen, theirs and the slab's, as single points on the r²SCAN structure. The slab and the free atoms are each neutral, and each the lowest that a few starting spins led to. The other methods start from r²SCAN's electronic states, and only rVV10 has long-range dispersion. Nothing relaxes, so it's more than a desorption energy. It can't be measured."], "members": [{"member": "0°", "r²SCAN": 5.94, "r²SCAN+rVV10": 6.1, "PBEsol": 6.21, "RPBE": 5.18, "HSE06": 6.0}, {"member": "25°", "r²SCAN": 5.94, "r²SCAN+rVV10": 6.1, "PBEsol": 6.21, "RPBE": 5.18, "HSE06": 6.0}, {"member": "50°", "r²SCAN": 5.94, "r²SCAN+rVV10": 6.1, "PBEsol": 6.21, "RPBE": 5.18, "HSE06": 6.0}], "agreement": {"margin": 0.1, "all methods": {"on_each_member's_sign": {"agree": 3, "disagree": 0}, "on_each_pair's_order": {"agree": 0, "disagree": 0, "too_close_to_tell": 3}}, "r²SCAN+rVV10 against r²SCAN": {"on_each_member's_sign": {"agree": 3, "disagree": 0}, "on_each_pair's_order": {"agree": 0, "disagree": 0, "too_close_to_tell": 3}, "mean_difference": 0.16, "mean_absolute_difference_as_percent_of_the_mean_size": 2.7, "mean_absolute_difference_in_changes_between_members_as_percent_of_their_mean_size": null}, "PBEsol against r²SCAN": {"on_each_member's_sign": {"agree": 3, "disagree": 0}, "on_each_pair's_order": {"agree": 0, "disagree": 0, "too_close_to_tell": 3}, "mean_difference": 0.27, "mean_absolute_difference_as_percent_of_the_mean_size": 4.5, "mean_absolute_difference_in_changes_between_members_as_percent_of_their_mean_size": null}, "RPBE against r²SCAN": {"on_each_member's_sign": {"agree": 3, "disagree": 0}, "on_each_pair's_order": {"agree": 0, "disagree": 0, "too_close_to_tell": 3}, "mean_difference": -0.76, "mean_absolute_difference_as_percent_of_the_mean_size": 12.8, "mean_absolute_difference_in_changes_between_members_as_percent_of_their_mean_size": null}, "HSE06 against r²SCAN": {"on_each_member's_sign": {"agree": 3, "disagree": 0}, "on_each_pair's_order": {"agree": 0, "disagree": 0, "too_close_to_tell": 3}, "mean_difference": 0.06, "mean_absolute_difference_as_percent_of_the_mean_size": 1.0, "mean_absolute_difference_in_changes_between_members_as_percent_of_their_mean_size": null}}}]}